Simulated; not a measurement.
{"formula": "C8H8CuN2O6", "space_group": "P2_1/c", "property": "refractive index and optical absorption", "method": {"name": "r²SCAN+rVV10 by independent particles, moved to HSE06's gap, without excitons, local fields, phonons or spin–orbit coupling", "program": "dft", "known_error": "We have no test on magnets, and in our tests on 54 other crystals with direct gaps over 1.2 eV, it missed the refractive index measured below the gap by 3% on average."}, "notes": ["The onsets share the error of HSE06's gap. In our tests on nine magnetic oxides of copper, HSE06's gap was always wider than the measured one, by 1.4 eV on average.", "Coordinates of k are in the reciprocal axes of the conventional cell.", "The remaining notes are on the crystal's structure and ground state.", "r²SCAN binds monovalent Cu in oxides too weakly against divalent Cu and the metal, by about 0.1 eV for each Cu atom in our test against measurement. So it makes Cu₂O unstable against CuO and Cu, though the real one is stable.", "Without a U, the gap in r²SCAN+rVV10 of a compound with moments on an open d shell can be several times too narrow.", "r²SCAN+rVV10 can choose the wrong magnetic order, or give one to a crystal that really has none."], "caution": "Some of these results are doubtful; see the notes after them.", "structure": {"cell": {"a": 6.267, "b": 8.281, "c": 9.8, "beta": 106.36}, "sites": [["N", "4e", 0.3009, 0.1402, 0.9266], ["H", "4e", 0.1201, 0.6412, 0.176], ["H", "4e", 0.1734, 0.6014, 0.7582], ["H", "4e", 0.4856, 0.5428, 0.1532], ["H", "4e", 0.5214, 0.673, 0.301], ["Cu", "2a", 0, 0, 0], ["C", "4e", 0.1396, 0.6969, 0.9669], ["C", "4e", 0.2215, 0.7179, 0.1279], ["C", "4e", 0.3966, 0.2285, 0.8742], ["C", "4e", 0.466, 0.6671, 0.1848], ["O", "4e", 0.0298, 0.6881, 0.3939], ["O", "4e", 0.1977, 0.6168, 0.6602], ["O", "4e", 0.1873, 0.5698, 0.9139]], "relaxed_in": "r²SCAN+rVV10", "starting_structure": "a measured one from the Crystallography Open Database"}, "values": {"refractive_index_at_long_wavelengths": 1.58, "electronic_permittivity": 2.51, "refractive_index_at_589_nm": 1.6, "refractive_index_at_589_nm_by_polarisation": {"at 43° from a": 1.52, "at 26° from c": 1.61, "along b": 1.66}, "birefringence_at_long_wavelengths": 0.125, "birefringence_at_589_nm": 0.132, "abbe_number": 65, "onset_of_direct_absorption_at_1_per_μm_eV": 5.49, "onset_above_band_gap_eV": 1.04, "onset_of_direct_absorption_at_10_per_μm_eV": 5.93, "direct_absorption_at_589_nm_per_μm": 0, "efficiency_of_an_ideal_solar_cell_0.5_μm_thick_by_direct_absorption_percent": 0.0}, "ground_state": {"method": "r²SCAN+rVV10", "program": "dft", "energy_above_hull_meV_per_atom": 252, "magnetic_order": "ferromagnetic", "kind_of_order_is_decided_in_this_method": false}, "notes_on_the_results": {"notes": ["Every transition is moved up by 2.85 eV, which makes the least direct gap 4.77 eV, as in HSE06. The band gap in HSE06 is 4.45 eV, and without a phonon or the flip of a spin nothing is absorbed between the two.", "The transition across r²SCAN+rVV10's least direct gap, at the zone-boundary point k = (0.5, 0, 0), is forbidden or nearly so: its Kane energy 2|p|²/m is under 0.01 eV. No transition at that point up to 3.0 eV higher has a mean Kane energy of 1 eV.", "Direct absorption that is under 1 per μm, but can still matter in a thick piece, begins at the least direct gap of 4.77 eV.", "Some polarisation reaches 1 per μm at 5.47 eV, and each has done so by 5.64 eV. But they don't all reach it at once until 5.92 eV.", "Up to 12 eV, the mean ε₂, smoothed, has peaks of 0.44 at 6.0 eV, 1.1 at 6.6 eV, 1.1 at 8.8 eV and 3.6 at 11.3 eV.", "The shift exceeds the gap that it corrects, so the strength of the absorption near the edge is uncertain. Where that absorption is strong, the index is uncertain too, even at long wavelengths. In a magnet one shift for all transitions is crude, and those within an ion's own shell, which colour many such crystals, are missing. Local fields would lower the index and the absorption most for light polarised perpendicular to its chains.", "The remaining notes are on the crystal's structure and ground state.", "Its volume ends 7% smaller than in the measured structure from which it began. The calculation leaves out thermal and zero-point expansion.", "The magnetic order is undecided, since the lowest states are too close to rank with confidence."]}, "run_times": {"this_property": ["HSE06 single point with band energies (50 atoms, 16 k-points, bands at 4 k-points, spin-polarised): 78 s on 16 vCPUs (AMD EPYC).", "r²SCAN+rVV10 single point with independent-particle optics, 2 runs (50 atoms, 72 k-points, spin-polarised): 90 s (1 k-point for the optics, 65 empty bands) and 26 min (120 empty bands) on 16 vCPUs (AMD EPYC).", "Together these used 7.8 vCPU-hours."]}}